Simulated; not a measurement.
{"formula": "La6P2NTe3", "space_group": "C2/m", "property": "orbital make-up of the electronic states", "method": {"name": "r²SCAN+rVV10, with Löwdin's projections of the states", "program": "our DFT code", "known_error": "In our tests on 61 crystals, our DFT code and VASP agreed within 0.05 eV on a centre and 1 point on a share nine times in ten, but another choice of orbitals often changes a share by 10 to 60% of itself, and typically moves a centre by 0.1 eV, or by 0.3 for an early metal's d and 0.7 for a metal's p."}, "notes": ["Our DFT code projects the states on free atoms' orbitals, made orthogonal by Löwdin's method, and our own script averages over energy, so counts and shares are approximate.", "A shell's centre is the mean energy of the middle 80% of its filled states, over all its element's atoms, and its marks are the means around their 10% and 90% points. Its count includes its share of the bonds, so a formally empty shell has one too.", "What a shell has below the lowest energy that is counted, as in the 2s bands of N, O and F, is left out, so its count can be short.", "Energies are from the Fermi level, and states are counted down to −12 eV, or −17 for Te 5s. A shell may have gaps between its marks, so its centre is a mean and needn't be a level. Weight in a distant band can pull a mark far out, and the centre too.", "Densities of states are of both spins, and are converged to about 5%, except beside narrow peaks and in dips. Those at the Fermi level are averaged over about 0.1 eV, so beside a steep edge they take in its tail.", "The rest of the states lies in shells that aren't named, such as most elements' outer s, or in no orbital, as between the atoms. Most metals' empty p shells aren't projected on, so their neighbours' counts and shares take in part of that weight.", "The d shell of La is wide enough to take in part of the neighbours' states, so its weight in the filled states and at the Fermi level can be too high.", "The f shell of La is empty in the free atom, so its count is mixed in from other states, and its weight in the filled states and at the Fermi level depends much on the projection.", "These states are calculated without spin–orbit coupling, which would split Te 5p."], "values": {"filled_shells": {"La 5d": {"electrons_per_atom": 2.0, "centre_eV": -2.8, "lower_mark_eV": -7.6, "upper_mark_eV": -0.3}, "La 4f": {"electrons_per_atom": 0.2, "centre_eV": -2.29, "lower_mark_eV": -4.7, "upper_mark_eV": -0.2}, "P 3p": {"electrons_per_atom": 3.7, "centre_eV": -2.63, "lower_mark_eV": -3.6, "upper_mark_eV": -2.1}, "N 2p": {"electrons_per_atom": 4.0, "centre_eV": -2.68, "lower_mark_eV": -3.4, "upper_mark_eV": -2.3}, "Te 5s": {"electrons_per_atom": 1.6, "centre_eV": -11.66, "lower_mark_eV": -11.9, "upper_mark_eV": -11.4}, "Te 5p": {"electrons_per_atom": 4.4, "centre_eV": -3.35, "lower_mark_eV": -4.4, "upper_mark_eV": -2.2}}, "states_at_the_fermi_level_per_eV_per_atom": 0.47, "mean_states_per_eV_per_atom_in_ranges_from_the_fermi_level": {"−1.5 to 0 eV": 0.17, "−0.3 to 0 eV": 0.42, "0 to 0.3 eV": 0.47, "0 to 1.5 eV": 0.67}, "shares_at_the_fermi_level_percent": {"La 5d": 77, "La 4f": 10, "Te 5p": 5, "P 3p": 2, "N 2p": 1, "the rest": 4}, "states_at_the_fermi_level_per_eV_per_atom_of_its_element": {"La 5d": 0.73, "La 4f": 0.096, "P 3p": 0.067, "N 2p": 0.051, "Te 5s": 0.003, "Te 5p": 0.088}}, "structure": {"cell": {"a": 7.353, "b": 12.695, "c": 7.764, "beta": 108.44}, "sites": [["La", "4i", 0.2437, 0, 0.7884], ["La", "8j", 0.2235, 0.1556, 0.204], ["P", "4g", 0, 0.3343, 0], ["N", "2a", 0, 0, 0], ["Te", "2d", 0, 0.5, 0.5], ["Te", "4h", 0, 0.1745, 0.5]], "relaxed_in": "r²SCAN+rVV10", "starting_structure": "a calculated one from the Alexandria database"}, "ground_state": {"method": "r²SCAN+rVV10", "program": "our DFT code", "energy_above_hull_meV_per_atom": 70, "magnetic_order": "none"}, "notes_on_the_results": {"notes": ["Within 1.5 eV of the Fermi level the density of states, per eV and atom and averaged over about 0.1 eV, is highest (1.29) at the upper end of that range. Unaveraged, it is under 0.002, as in a gap or a very light band, from about −1.48 to −1.08 eV."]}, "run_times": {"this_property": ["Our DFT code, r²SCAN+rVV10 single point with density of states (12 atoms, 180 k-points, 1,089-point k-mesh for the density of states): 90 s on 16 vCPUs (AMD EPYC)."]}}